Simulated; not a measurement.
{"formula": "Ag3(SeO4)F", "space_group": "P-43m", "property": "Seebeck coefficient against doping and temperature", "of": {"carriers": "holes"}, "method": {"name": "Boltzmann equation at a constant relaxation time, on r²SCAN's bands with spin–orbit coupling", "program": "The DFT code and BoltzTraP2 26.3.1", "known_error": "In our tests on 18 doped crystals with gaps under 1 eV in r²SCAN, it missed 76 measured coefficients by 24 μV/K in the median, and nine in ten by under 100."}, "notes": ["BoltzTraP2 interpolated the bands from 65 k-points that symmetry leaves distinct, and misses further points near the edges by about 2 meV.", "Each mass is that of one parabolic band with as many holes and the same conductivity or Seebeck coefficient. Those are of the holes alone, and count the undoped crystal's own among them.", "While one sign of carrier conducts, the coefficient depends on how the relaxation time changes with energy, and not on its length. The second set of values has scattering in proportion to the density of states, which in doped crystals missed measurements by more, nearly always falling short, and sometimes had the wrong sign.", "Doping only moves the Fermi level in the static crystal's bands, which is crude at 10²¹ per cm³. Phonon drag and polarons are left out, and whether the crystal can be so doped or so heated isn't calculated.", "The remaining notes are on the crystal's structure and ground state.", "r²SCAN puts Cu's and Ag's filled d levels too high, so such a compound's gap is typically 0.8 to 1.5 eV too narrow, and can close."], "caution": "Some of these results are doubtful; see the notes after them.", "values": {"net_doping_per_cm3": [1e+18, 1e+19, 1e+20, 1e+21], "seebeck_coefficient_microvolt_per_K": {"300 K": [672, 475, 281, 122], "600 K": [361, 592, 402, 220], "900 K": [-277, 23, 449, 275]}, "seebeck_coefficient_with_scattering_by_density_of_states_microvolt_per_K": {"300 K": [606, 408, 214, 47], "600 K": [-591, 250, 306, 124], "900 K": [-345, -415, -132, 174]}, "conductivity_over_relaxation_time_1e18_per_ohm_m_s": {"300 K": [0.013, 0.13, 1.3, 11], "600 K": [0.014, 0.093, 0.91, 8.3], "900 K": [0.28, 0.18, 0.7, 6.5]}, "undoped_seebeck_coefficient_microvolt_per_K": {"600 K": -412, "900 K": -292}, "undoped_seebeck_coefficient_with_scattering_by_density_of_states_microvolt_per_K": {"600 K": -520, "900 K": -335}, "undoped_conductivity_over_relaxation_time_1e18_per_ohm_m_s": {"600 K": 0.02, "900 K": 0.31}, "undoped_carriers_of_each_sign_per_cm3": {"600 K": 2.3e+17, "900 K": 3.8e+18}, "fermi_level_below_the_valence_band_top_eV": {"300 K": [-0.14, -0.08, -0.02, 0.07], "600 K": [-0.35, -0.23, -0.11, 0.02], "900 K": [-0.48, -0.4, -0.23, -0.05]}, "conductivity_mass_in_electron_masses": {"300 K": [2.2, 2.2, 2.2, 2.6], "600 K": [3.0, 3.1, 3.1, 3.4], "900 K": [4.1, 4.1, 4.1, 4.3]}, "seebeck_mass_in_electron_masses": {"300 K": [4.0, 4.0, 4.0, 4.6], "600 K": [5.2, 5.2, 5.3, 5.7], "900 K": [5.8, 5.8, 5.9, 6.0]}, "highest_power_factor_over_relaxation_time_1e10_W_per_m_K2_s": {"300 K": 16, "600 K": 40, "900 K": 49}, "doping_at_that_power_factor_per_cm3": {"300 K": 1e+21, "600 K": 1e+21, "900 K": 1e+21}, "seebeck_coefficient_at_that_power_factor_microvolt_per_K": {"300 K": 122, "600 K": 220, "900 K": 275}, "gap_of_these_bands_eV": 0.64}, "structure": {"cell": {"a": 5.101}, "sites": [["Ag", "3c", 0, 0.5, 0.5], ["Se", "1a", 0, 0, 0], ["O", "4e", 0.1874, 0.1874, 0.1874], ["F", "1b", 0.5, 0.5, 0.5]], "relaxed_in": "r²SCAN", "starting_structure": "a calculated one, made by putting other elements into a structure from the Materials Project or the Crystallography Open Database and relaxing it with the learned potential PET-OMat"}, "ground_state": {"method": "r²SCAN", "program": "dft", "energy_above_hull_meV_per_atom": 18, "magnetic_order": "none"}, "notes_on_the_results": {"notes": ["The undoped crystal's own electrons and holes change the coefficient by 10 μV/K or more up to 10¹⁸ per cm³ at 600 K and up to 10²⁰ at 900 K, and the second set's often at heavier doping and lower temperature too. Those values, of which some even have their sign reversed, hang on the gap, and on giving electrons and holes the same relaxation time. r²SCAN usually makes a gap too narrow. HSE06 gives these bands a gap of 1.97 eV.", "The bands have a gap of 0.64 eV, against a gap of 0.67 eV without spin–orbit coupling.", "Within 0.3 eV of their top, the valence bands have maxima at M (3 valleys), at M (3 valleys, 0.14 eV lower) and at M (3 valleys, 0.19 eV lower). Valleys with a barrier of under 15 meV between them count as one.", "The undoped values hang on the gap, and the coefficient above all on the assumption that electrons and holes have the same relaxation time. At 300 K the gap is too wide for the sums to give them.", "The highest power factor is sought among the dopings of 10¹⁷ to 10²¹ per cm³ that give the coefficient the carriers' own sign, and leave the Fermi level within 0.5 eV of the gap. At 300, 600 and 900 K it is still rising at one of those limits."]}, "run_times": {"this_property": ["r²SCAN+SOC single point with band energies, 2 runs (9 atoms, 128 k-points): 20 s (bands at 20 k-points) and 20 s (bands at 10 k-points) on 4 vCPUs.", "r²SCAN+SOC single point with band energies (9 atoms, 128 k-points, bands at 75 k-points): 14 s on 16 vCPUs (AMD EPYC).", "BoltzTraP2, band interpolation and Boltzmann transport (9 atoms, 22 bands, 65 irreducible k-points): 8 s on 4 vCPUs (AMD EPYC).", "BoltzTraP2, band interpolation and search for valleys (9 atoms, 22 bands, 65 irreducible k-points): 3 s on 4 vCPUs (AMD EPYC).", "Together these used 7.1 vCPU-minutes."]}}